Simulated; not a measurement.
{"formula": "Sr5Ca", "space_group": "Pmmn", "property": "relaxed structure and formation energy", "method": {"name": "r²SCAN", "program": "dft", "known_error": "On alloys and other crystals with few anions or none in our tests, it missed measured formation enthalpies by 0.05 eV per atom and volumes by 1.5% on average. Its competing phases and elements may have used any of our builds. Put on one zero, their energies agreed within 0.13 meV per atom in nine of ten, but about one magnetic run in fifty ended in another state."}, "notes": ["A learned potential took the relaxation's first steps, and DFT finished it. No distortion of lower symmetry was looked for, except any that an order of spins or orbitals brings, so the crystal may be unstable against one.", "The hull is built from a list of measured and predicted phases of these elements, in the same method. Most of those were relaxed by a learned potential and then loosely by DFT, which in a few left the potential's cell as it was.", "The states at the Fermi level are averaged over about 0.1 eV.", "A label such as Sr1 counts that element's sites, in the structure's order.", "The formation energy is relative to fcc Sr (ferromagnetic in r²SCAN, unlike the real metal; the moments lower that metal by about 8 meV per Sr atom) and fcc Ca.", "Our list of phases has no other structure of this formula, so none was compared."], "caution": "Some of these results are doubtful; see the notes after them.", "structure": {"origin_choice": 2, "cell": {"a": 5.962, "b": 12.838, "c": 8.532}, "sites": [["Sr", "2a", 0.25, 0.25, 0.1263], ["Sr", "4e", 0.25, 0.5835, 0.6215], ["Sr", "4e", 0.25, 0.5862, 0.1285], ["Ca", "2a", 0.25, 0.25, 0.6242]], "relaxed_in": "r²SCAN", "before_relaxation": {"source": "a calculated one from the Alexandria database", "space_group": "Pmmn", "origin_choice": 2, "cell": {"a": 5.912, "b": 12.636, "c": 8.414}, "sites": [["Sr", "2a", 0.25, 0.25, 0.126], ["Sr", "4e", 0.25, 0.5834, 0.622], ["Sr", "4e", 0.25, 0.5859, 0.1286], ["Ca", "2a", 0.25, 0.25, 0.6236]]}}, "values": {"formation_energy_eV_per_atom": 0.011, "energy_above_hull_meV_per_atom": 16, "cohesive_energy_eV_per_atom": 1.83, "band_gap_eV": 0.0, "states_at_fermi_level_per_eV_per_atom": 0.87, "unenhanced_sommerfeld_coefficient_mJ_per_K2_per_mol_of_atoms": 2.05, "density_g_per_cm3": 2.43, "volume_Å3_per_atom": 54.42, "magnetic_order": "ferromagnetic", "kind_of_order_is_decided_in_this_method": false, "net_moment_μB_per_formula_unit": 1.02, "dimensions_of_bonding": 3, "is_polar": false, "nearest_neighbours_Å": {"Sr–Ca": 4.21, "Sr–Sr": 4.21}, "neighbours": {"Sr1": "10 Sr (8 at 4.25 and 2 at 4.32 Å) and 2 Ca at 4.25 and 4.28 Å [cuboctahedron]", "Sr2": "9 Sr at 4.21 to 4.33 Å and 3 Ca (2 at 4.22 and 1 at 4.28 Å) [cuboctahedron]", "Sr3": "10 Sr at 4.21 to 4.33 Å and 2 Ca at 4.21 Å [cuboctahedron]", "Ca": "12 Sr at 4.21 to 4.28 Å [cuboctahedron]"}, "lowest_mixture_of_other_formulas": [{"formula": "Sr2Ca", "space_group": "P-3m1", "share_of_atoms": 0.5, "formation_energy_eV_per_atom": -0.01, "structure_is_from": "our own calculations"}, {"formula": "Sr", "share_of_atoms": 0.5}], "energy_above_that_mixture_meV_per_atom": 16}, "notes_on_the_results": {"notes": ["The relaxed crystal is itself among the listed phases, one from Alexandria.", "The magnetic order is undecided, since the lowest states are too close to rank with confidence. DFT often gives a metal weak moments that the real one lacks, so this one's may not be real."]}, "run_times": {"relaxation_and_ground_state": ["The learned potential PET-MAD, first guess at the structure, which DFT may not use (12 atoms): 11 s on 4 vCPUs (AMD EPYC).", "r²SCAN single point, 10 runs (12 atoms): from 16 s (48 k-points, light settings) to 2.3 min (48 k-points, spin-polarised, light settings) on 4 vCPUs (AMD EPYC), summing to 13 min.", "r²SCAN single point, 2 runs (12 atoms, 48 k-points, spin-polarised, light settings): 39 to 43 s each on 16 vCPUs (AMD EPYC).", "r²SCAN relaxation, 3 runs (12 atoms): from 22 s (60 k-points, 6 steps) to 2.0 min (140 k-points, spin-polarised, 5 steps) on 16 vCPUs (AMD EPYC), summing to 2.8 min.", "r²SCAN single point with band energies (12 atoms, 140 k-points, bands at 100 k-points, spin-polarised): 75 s on 16 vCPUs (AMD EPYC).", "Together these used 2.4 vCPU-hours."]}}